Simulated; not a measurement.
{"material": "amorphous Al₅₈Zr₄₂ oxide", "family": "optical oxide films and glasses", "design": {"base": "Zr", "second": "Al", "second_percent": 58, "third": null, "third_percent": 0, "fourth": null, "fourth_percent": 0}, "nominal_atomic_percent": {"Al": 21.4, "O": 63.1, "Zr": 15.5}, "method": "The learned potential PET-MAD-S 1.6 cooled 6 melts of about 102 atoms (starting temperature 3300 to 4000 K) at 74 to 89 K/ps, with its pressure corrected to DFT's, to 45% of their starting temperature, and then to 300 K in a few ps. r²SCAN+rVV10 then relaxed each glass's atoms and volume at 0 K. Springs kept the hot anions from pairing. So fast a quench leaves more disorder than a real glass has, and the composition may really crystallise or unmix. VASP then calculated the cells in r²SCAN+rVV10 at one k-point, without spin. A cell counts as relaxed if no force is over 0.15 eV/Å. A learned potential proposes how the ions follow a strain or a field, and directions in which it slides are pinned. That can leave one cell's modulus a fifth too high. The moduli are Voigt's averages, an upper bound. Neighbours are counted within 1.32 times the cation's usual distance to its three nearest anions, and their means are over the cations. The mean bond length averages each kind of bond's median. The formation energy is from the elements' crystals and molecules, whose runs had their own cutoff and k-meshes, with no correction. The electrons' responses are plain r²SCAN's. The spectrum is of independent electrons on a finer mesh, with the empty bands raised by HSE06's shift. Tauc's line is fitted where α is 30,000 to 200,000 per cm, and no gap is given where it ends well below the cells' lowest transitions. The index is at 633 nm, from ε∞ in a finite field, with that spectrum's dispersion.", "check_against_measurements": {"summary": "Against measurements on dense films and bulk glasses of oxides and oxynitrides, this method's mean error, and its root-mean-square error in a change, were: density 1% low and 5% (45 cases); Young's modulus 18% low and 21% (29 cases); index 1% high and 3% (34 cases); dielectric constant κ 3% low and 37% (76 cases); Tauc gap 13% low and 23% (31 cases, and 1 with no value). Over amorphous materials of all sorts, they were 1% high and 2% for 50 bond lengths, and 1% high and 13% for 53 coordination numbers. No formation energy or thermal conductivity was compared.", "properties": {"density": {"bar": "met", "least_change_taken_as_resolved": "12%"}, "Young's modulus": {"bar": "missed, with an error in a change of 21% (23% among films), against a bar of 11% and 64% for predicting no change", "least_change_taken_as_resolved": "26%"}, "refractive index": {"bar": "missed, with an error in a change of 4.1% among films, against a bar of 3.5% and 19% for predicting no change", "least_change_taken_as_resolved": "7%"}, "dielectric constant κ": {"bar": "missed, with an error in a change of 37% (45% among films), against a bar of 15% and 90% for predicting no change", "least_change_taken_as_resolved": "57%"}, "Tauc gap": {"bar": "missed, with an error in a change of 23%, against a bar of 9% and 39% for predicting no change", "least_change_taken_as_resolved": "26%"}, "mean bond length": {"bar": "missed, with an error in a change of 2.7% among films, against a bar of 2% and 22% for predicting no change", "least_change_taken_as_resolved": "4%"}, "mean coordination number": {"bar": "missed, with an error in a change of 13% (15% among films), against a bar of 10% and 69% for predicting no change", "least_change_taken_as_resolved": "17%"}}}, "known_limit": "In the comparison with measurements, five of nine films with much La or Zr had a calculated κ of 1.6 to 1.8 times the measured one, though two of LaLuO₃ had a third too little. So a rise in κ that comes from adding either may not be real.", "density_g_per_cm3": {"mean": 4.352, "standard_error": 0.032, "cells": 6}, "youngs_modulus_gpa": {"mean": 148.091, "standard_error": 6.085, "cells": 5}, "refractive_index": {"mean": 1.929, "standard_error": 0.007, "cells": 4}, "static_dielectric_constant": {"mean": 14.955, "standard_error": 0.434, "cells": 4}, "tauc_gap_ev": {"mean": 5.402, "standard_error": 0.063, "cells": 4}, "mean_coordination": {"mean": 5.485, "standard_error": 0.019, "cells": 6}, "mean_bond_length_angstrom": {"mean": 1.977, "standard_error": 0.004, "cells": 6}, "formation_energy_ev_per_atom": {"mean": -3.412, "standard_error": 0.006, "cells": 6}, "reuss_lower_bound_on_youngs_modulus_gpa": 127.539, "neighbours": {"Al": {"O": {"number": 4.735, "median_distance_angstrom": 1.819}}, "O": {"Al": {"number": 1.611, "median_distance_angstrom": 1.819}, "Zr": {"number": 1.598, "median_distance_angstrom": 2.136}}, "Zr": {"O": {"number": 6.526, "median_distance_angstrom": 2.136}}}, "spectrum": {"note": "Near and below the gap it includes the defect states that so fast a quench leaves.", "photon_energy_ev": [4.4, 4.9, 5.4, 5.9, 6.4, 6.9, 7.4, 7.9, 8.4], "epsilon_2": [0.0, 0.0, 0.039, 0.284, 1.011, 2.075, 2.936, 3.54, 3.811]}, "notes_on_the_results": {"remarks": ["Cell 4 gave no elastic constants. They came out unstable, which this method's noise can cause.", "HSE06's highest filled and lowest empty levels at Γ, which may be a defect's, lie 5.00, 5.58, 5.24, 5.00 eV apart in the cells. It puts the six levels on each side of the gap 1.18 eV further apart, on average, than r²SCAN does.", "Tauc's line is fitted to the cells' mean r²SCAN spectrum of independent electrons, raised by that much, where α is 30,000 to 200,000 cm⁻¹. α first reaches 10,000 cm⁻¹ at 5.55 eV and 100,000 cm⁻¹ at 6.30 eV.", "The cells' own indices are 1.928, 1.929, 1.947, 1.912, and those cells' mean density is 4.325 g/cm³."]}, "run_times": ["melt and quench on the learned potential PET-MAD-S 1.6 (with VASP's single points, to correct its pressure), 6 runs (100 to 103 atoms): 4,070 to 10,480 s each on 4 vCPUs (AMD EPYC, Intel Xeon).", "r²SCAN+rVV10 relaxation in VASP, 6 runs (100 to 103 atoms): 272 to 569 s each on 16 vCPUs (AMD EPYC).", "r²SCAN response to a field in VASP, 4 runs (103 atoms): 1,199 to 1,817 s each on 16 vCPUs (AMD EPYC).", "r²SCAN+rVV10 force constants in VASP, 4 runs (103 atoms): 474 to 586 s each on 16 vCPUs (AMD EPYC, Intel Xeon).", "r²SCAN+rVV10 elastic constants in VASP, 5 runs (100 to 103 atoms): 753 to 1,162 s each on 16 vCPUs (AMD EPYC, Intel Xeon).", "HSE06 levels in VASP, 4 runs (103 atoms): 171 to 226 s each on 16 vCPUs (AMD EPYC, Intel Xeon).", "r²SCAN optical spectrum in VASP, 4 runs (103 atoms): 536 to 667 s each on 16 vCPUs (AMD EPYC).", "r²SCAN+rVV10 elastic constants in VASP, with no result: 850 s on 16 vCPUs (AMD EPYC)."]}